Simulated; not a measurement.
{"material": "amorphous Al₀.₉Hf₀.₁O₁.₅₅ on GaN", "family": "amorphous insulators on GaN and silicon carbide", "design": {"channel": "GaN", "host": "Al", "guest": "Hf", "share": 0.1, "nitrogen": 0}, "what": "one periodic stack of amorphous Al₀.₉Hf₀.₁O₁.₅₅ and GaN(0001), with two interfaces", "formula": "Al44Ga120Hf5H18N120O85", "method": "Quenched from the melt with the learned potential PET-MAD, and partly relaxed in r²SCAN with the channel's inner planes held. The barriers use this stack's line-up, HSE06 edges for the channel, and dielectric-dependent PBE0 edges for the vibrating glass. The channel is two mirrored halves, whose backs are capped with hydrogen and face each other across a gap.", "check_against_measurements": {"summary": "Barriers for holes were compared with 18 photoemission values from three groups, mostly of simple oxides on GaN. A change of insulator within one group's values was 0.63 eV off, against 1.03 eV for predicting no change, but among the metal oxides alone it was hardly better than predicting no change. Barriers for electrons failed the same check (1.6 eV off, no better than no change), and oxynitrides, the interface's own dipole and the other properties are unchecked.", "properties": {"barrier for holes": {"bar": "missed, with an error in a change of 0.63 eV, where 0.5 was allowed and predicting no change gives 1.03", "least_change_taken_as_resolved": "0.65 eV"}}, "failed": {"barrier for electrons": "an error in a change of 1.63 eV, against a bar of 0.50 and 1.60 for predicting no change"}}, "known_limit": "Against 12 measured cases on GaN and SiC, ten of this method's conduction edges were within about 0.8 eV, as often high as low. MgO's was about 3 eV too low, and that of an oxide of Al and Ti 1.5 eV too high. So a change in the barrier for electrons between insulators was no better than predicting none.", "caveats": ["By our own rule, a cell is partly crystallised if its cations' strongest Bragg peak is over half a perfect crystal's. Glassy ones have 0.15 to 0.4 of it, and some lie between.", "The hybrid's gaps of these glasses can miss those of real films by about 2 eV either way. Silica's is 9.9 eV against a measured 8.9 (Afanas'ev and Stesmans, 2000), and MgO's barriers on GaN are 2.3 eV for holes and 0.1 for electrons, against a measured 1.2 and 2.8 (Supardan and colleagues, 2019)."], "against_photoemission": "This very pair wasn't compared. In the check's Al₂O₃ on GaN, the insulator's conduction edge over the channel's valence edge is 0.13 eV above the median of 3 series of measurements (whose values span 0.8 eV), and the barrier for holes is within 0.1 eV of the median of 2 series of measurements (whose values span 0.8 eV). This design may miss by another amount.", "quench_ps": 13.8, "partly_crystallised": false, "strongest_bragg_peak_of_the_cations": 0.279, "barriers_ev": {"electrons": 2.462, "holes": 1.487}, "r2scan_gap_at_one_k_point_ev": 1.975, "largest_force_left_ev_angstrom": 0.053, "structure_from_learned_potential": {"lattice_angstrom": [[9.567, 5.524, 0.0], [-9.567, 5.524, 0.0], [0.0, 0.0, 45.053]], "sites_fractional": [["Ga", 0.0046, 0.5024, 0.6246], ["Ga", 0.1673, 0.8301, 0.6223], ["Ga", 0.9964, 0.9934, 0.6243], ["Ga", 0.1743, 0.3388, 0.6223], ["Ga", 0.3425, 0.6688, 0.6219], ["Ga", 0.3369, 0.1666, 0.6211], ["Ga", 0.509, 0.5012, 0.6209], ["Ga", 0.6699, 0.8395, 0.6231], ["Ga", 0.4886, 0.9899, 0.6212], ["Ga", 0.6648, 0.3259, 0.6231], ["Ga", 0.8366, 0.6654, 0.6205], ["Ga", 0.8426, 0.172, 0.6242], ["N", 0.1723, 0.6645, 0.6087], ["N", 0.329, 0.9985, 0.6069], ["N", 0.1643, 0.1654, 0.6103], ["N", 0.3393, 0.4994, 0.6079], ["N", 0.5051, 0.8337, 0.6068], ["N", 0.5032, 0.3321, 0.6073], ["N", 0.6717, 0.6734, 0.6084], ["N", 0.8376, 0.0034, 0.6092], ["N", 0.6659, 0.159, 0.6106], ["N", 0.8343, 0.4935, 0.6085], ["N", 0.0018, 0.8339, 0.608], ["N", 0.0067, 0.3376, 0.6093], ["Ga", 0.1672, 0.666, 0.5654], ["Ga", 0.3325, 0.9995, 0.5643], ["Ga", 0.1657, 0.1662, 0.5657], ["Ga", 0.3339, 0.4999, 0.5647], ["Ga", 0.5009, 0.8332, 0.5644], ["Ga", 0.5007, 0.3331, 0.5645], ["Ga", 0.6674, 0.6683, 0.565], ["Ga", 0.8339, 0.0004, 0.5656], ["Ga", 0.6667, 0.1656, 0.5659], ["Ga", 0.8336, 0.4985, 0.5653], ["Ga", 0.0006, 0.8341, 0.565], ["Ga", 0.0008, 0.3343, 0.5655], ["N", 0.0, 0.5, 0.5509], ["N", 0.1667, 0.8333, 0.5509], ["N", 0.0, 0.0, 0.5509], ["N", 0.1667, 0.3333, 0.5509], ["N", 0.3333, 0.6667, 0.5509], ["N", 0.3333, 0.1667, 0.5509], ["N", 0.5, 0.5, 0.5509], ["N", 0.6667, 0.8333, 0.5509], ["N", 0.5, 0.0, 0.5509], ["N", 0.6667, 0.3333, 0.5509], ["N", 0.8333, 0.6667, 0.5509], ["N", 0.8333, 0.1667, 0.5509], ["Ga", 0.0, 0.5, 0.5075], ["Ga", 0.1667, 0.8333, 0.5075], ["Ga", 0.0, 0.0, 0.5075], ["Ga", 0.1667, 0.3333, 0.5075], ["Ga", 0.3333, 0.6667, 0.5075], ["Ga", 0.3333, 0.1667, 0.5075], ["Ga", 0.5, 0.5, 0.5075], ["Ga", 0.6667, 0.8333, 0.5075], ["Ga", 0.5, 0.0, 0.5075], ["Ga", 0.6667, 0.3333, 0.5075], ["Ga", 0.8333, 0.6667, 0.5075], ["Ga", 0.8333, 0.1667, 0.5075], ["N", 0.1667, 0.6667, 0.4933], ["N", 0.3333, 1.0, 0.4933], ["N", 0.1667, 0.1667, 0.4933], ["N", 0.3333, 0.5, 0.4933], ["N", 0.5, 0.8333, 0.4933], ["N", 0.5, 0.3333, 0.4933], ["N", 0.6667, 0.6667, 0.4933], ["N", 0.8333, 1.0, 0.4933], ["N", 0.6667, 0.1667, 0.4933], ["N", 0.8333, 0.5, 0.4933], ["N", 0.0, 0.8333, 0.4933], ["N", 1.0, 0.3333, 0.4933], ["Ga", 0.1667, 0.6667, 0.4498], ["Ga", 0.3333, 1.0, 0.4498], ["Ga", 0.1667, 0.1667, 0.4498], ["Ga", 0.3333, 0.5, 0.4498], ["Ga", 0.5, 0.8333, 0.4498], ["Ga", 0.5, 0.3333, 0.4498], ["Ga", 0.6667, 0.6667, 0.4498], ["Ga", 0.8333, 1.0, 0.4498], ["Ga", 0.6667, 0.1667, 0.4498], ["Ga", 0.8333, 0.5, 0.4498], ["Ga", 0.0, 0.8333, 0.4498], ["Ga", 1.0, 0.3333, 0.4498], ["N", 0.0, 0.5, 0.4356], ["N", 0.1667, 0.8333, 0.4356], ["N", 0.0, 0.0, 0.4356], ["N", 0.1667, 0.3333, 0.4356], ["N", 0.3333, 0.6667, 0.4356], ["N", 0.3333, 0.1667, 0.4356], ["N", 0.5, 0.5, 0.4356], ["N", 0.6667, 0.8333, 0.4356], ["N", 0.5, 0.0, 0.4356], ["N", 0.6667, 0.3333, 0.4356], ["N", 0.8333, 0.6667, 0.4356], ["N", 0.8333, 0.1667, 0.4356], ["Ga", 0.0, 0.5, 0.3922], ["Ga", 0.1667, 0.8333, 0.3922], ["Ga", 0.0, 0.0, 0.3922], ["Ga", 0.1667, 0.3333, 0.3922], ["Ga", 0.3333, 0.6667, 0.3922], ["Ga", 0.3333, 0.1667, 0.3922], ["Ga", 0.5, 0.5, 0.3922], ["Ga", 0.6667, 0.8333, 0.3922], ["Ga", 0.5, 0.0, 0.3922], ["Ga", 0.6667, 0.3333, 0.3922], ["Ga", 0.8333, 0.6667, 0.3922], ["Ga", 0.8333, 0.1667, 0.3922], ["N", 0.1667, 0.6667, 0.378], ["N", 0.3333, 1.0, 0.378], ["N", 0.1667, 0.1667, 0.378], ["N", 0.3333, 0.5, 0.378], ["N", 0.5, 0.8333, 0.378], ["N", 0.5, 0.3333, 0.378], ["N", 0.6667, 0.6667, 0.378], ["N", 0.8333, 1.0, 0.378], ["N", 0.6667, 0.1667, 0.378], ["N", 0.8333, 0.5, 0.378], ["N", 0.0, 0.8333, 0.378], ["N", 1.0, 0.3333, 0.378], ["H", 0.3333, 1.0, 0.3553], ["H", 0.1667, 0.1667, 0.3553], ["H", 0.3333, 0.5, 0.3553], ["H", 0.5, 0.8333, 0.3553], ["H", 0.6667, 0.6667, 0.3553], ["H", 0.6667, 0.1667, 0.3553], ["H", 0.8333, 0.5, 0.3553], ["H", 0.0, 0.8333, 0.3553], ["H", 1.0, 0.3333, 0.3553], ["Ga", 0.0003, 0.5046, 0.0011], ["Ga", 0.1721, 0.8369, 0.9999], ["Ga", 0.9965, 0.9979, 0.9974], ["Ga", 0.1674, 0.3304, 0.9978], ["Ga", 0.3338, 0.6674, 0.0002], ["Ga", 0.3404, 0.1673, 0.0027], ["Ga", 0.5, 0.4983, 0.9988], ["Ga", 0.6706, 0.8338, 0.0034], ["Ga", 0.5052, 0.001, 0.0035], ["Ga", 0.6717, 0.3373, 0.0017], ["Ga", 0.8322, 0.6643, 0.0008], ["Ga", 0.8368, 0.1702, 0.9994], ["N", 0.17, 0.6697, 0.0145], ["N", 0.3371, 0.9994, 0.0156], ["N", 0.1661, 0.1631, 0.013], ["N", 0.3324, 0.4986, 0.0127], ["N", 0.5006, 0.8305, 0.0155], ["N", 0.5051, 0.3372, 0.0152], ["N", 0.6653, 0.663, 0.0148], ["N", 0.8361, 0.0043, 0.0145], ["N", 0.6715, 0.1703, 0.0151], ["N", 0.835, 0.5025, 0.0159], ["N", 0.0015, 0.8334, 0.0128], ["N", 0.0048, 0.3373, 0.0132], ["Ga", 0.1674, 0.6674, 0.0577], ["Ga", 0.3334, 0.9995, 0.0585], ["Ga", 0.1657, 0.1659, 0.057], ["Ga", 0.3331, 0.4995, 0.0569], ["Ga", 0.4995, 0.8322, 0.0584], ["Ga", 0.5012, 0.3345, 0.0581], ["Ga", 0.6661, 0.6651, 0.058], ["Ga", 0.8346, 0.0014, 0.0577], ["Ga", 0.6681, 0.1677, 0.0582], ["Ga", 0.8336, 0.5006, 0.0584], ["Ga", 0.0003, 0.8337, 0.0569], ["Ga", 0.0011, 0.334, 0.0571], ["N", 0.0, 0.5, 0.0719], ["N", 0.1667, 0.8333, 0.0719], ["N", 0.0, 0.0, 0.0719], ["N", 0.1667, 0.3333, 0.0719], ["N", 0.3333, 0.6667, 0.0719], ["N", 0.3333, 0.1667, 0.0719], ["N", 0.5, 0.5, 0.0719], ["N", 0.6667, 0.8333, 0.0719], ["N", 0.5, 0.0, 0.0719], ["N", 0.6667, 0.3333, 0.0719], ["N", 0.8333, 0.6667, 0.0719], ["N", 0.8333, 0.1667, 0.0719], ["Ga", 0.0, 0.5, 0.1153], ["Ga", 0.1667, 0.8333, 0.1153], ["Ga", 0.0, 0.0, 0.1153], ["Ga", 0.1667, 0.3333, 0.1153], ["Ga", 0.3333, 0.6667, 0.1153], ["Ga", 0.3333, 0.1667, 0.1153], ["Ga", 0.5, 0.5, 0.1153], ["Ga", 0.6667, 0.8333, 0.1153], ["Ga", 0.5, 0.0, 0.1153], ["Ga", 0.6667, 0.3333, 0.1153], ["Ga", 0.8333, 0.6667, 0.1153], ["Ga", 0.8333, 0.1667, 0.1153], ["N", 0.1667, 0.6667, 0.1295], ["N", 0.3333, 1.0, 0.1295], ["N", 0.1667, 0.1667, 0.1295], ["N", 0.3333, 0.5, 0.1295], ["N", 0.5, 0.8333, 0.1295], ["N", 0.5, 0.3333, 0.1295], ["N", 0.6667, 0.6667, 0.1295], ["N", 0.8333, 1.0, 0.1295], ["N", 0.6667, 0.1667, 0.1295], ["N", 0.8333, 0.5, 0.1295], ["N", 0.0, 0.8333, 0.1295], ["N", 1.0, 0.3333, 0.1295], ["Ga", 0.1667, 0.6667, 0.1729], ["Ga", 0.3333, 1.0, 0.1729], ["Ga", 0.1667, 0.1667, 0.1729], ["Ga", 0.3333, 0.5, 0.1729], ["Ga", 0.5, 0.8333, 0.1729], ["Ga", 0.5, 0.3333, 0.1729], ["Ga", 0.6667, 0.6667, 0.1729], ["Ga", 0.8333, 1.0, 0.1729], ["Ga", 0.6667, 0.1667, 0.1729], ["Ga", 0.8333, 0.5, 0.1729], ["Ga", 0.0, 0.8333, 0.1729], ["Ga", 1.0, 0.3333, 0.1729], ["N", 0.0, 0.5, 0.1871], ["N", 0.1667, 0.8333, 0.1871], ["N", 0.0, 0.0, 0.1871], ["N", 0.1667, 0.3333, 0.1871], ["N", 0.3333, 0.6667, 0.1871], ["N", 0.3333, 0.1667, 0.1871], ["N", 0.5, 0.5, 0.1871], ["N", 0.6667, 0.8333, 0.1871], ["N", 0.5, 0.0, 0.1871], ["N", 0.6667, 0.3333, 0.1871], ["N", 0.8333, 0.6667, 0.1871], ["N", 0.8333, 0.1667, 0.1871], ["Ga", 0.0, 0.5, 0.2306], ["Ga", 0.1667, 0.8333, 0.2306], ["Ga", 0.0, 0.0, 0.2306], ["Ga", 0.1667, 0.3333, 0.2306], ["Ga", 0.3333, 0.6667, 0.2306], ["Ga", 0.3333, 0.1667, 0.2306], ["Ga", 0.5, 0.5, 0.2306], ["Ga", 0.6667, 0.8333, 0.2306], ["Ga", 0.5, 0.0, 0.2306], ["Ga", 0.6667, 0.3333, 0.2306], ["Ga", 0.8333, 0.6667, 0.2306], ["Ga", 0.8333, 0.1667, 0.2306], ["N", 0.1667, 0.6667, 0.2448], ["N", 0.3333, 1.0, 0.2448], ["N", 0.1667, 0.1667, 0.2448], ["N", 0.3333, 0.5, 0.2448], ["N", 0.5, 0.8333, 0.2448], ["N", 0.5, 0.3333, 0.2448], ["N", 0.6667, 0.6667, 0.2448], ["N", 0.8333, 1.0, 0.2448], ["N", 0.6667, 0.1667, 0.2448], ["N", 0.8333, 0.5, 0.2448], ["N", 0.0, 0.8333, 0.2448], ["N", 1.0, 0.3333, 0.2448], ["H", 0.3333, 1.0, 0.2674], ["H", 0.1667, 0.1667, 0.2674], ["H", 0.3333, 0.5, 0.2674], ["H", 0.5, 0.8333, 0.2674], ["H", 0.6667, 0.6667, 0.2674], ["H", 0.6667, 0.1667, 0.2674], ["H", 0.8333, 0.5, 0.2674], ["H", 0.0, 0.8333, 0.2674], ["H", 1.0, 0.3333, 0.2674], ["O", 0.9434, 0.4625, 0.8644], ["O", 0.4866, 0.6765, 0.8651], ["O", 0.8955, 0.2954, 0.7304], ["O", 0.9884, 0.7464, 0.8571], ["O", 0.8313, 0.009, 0.7154], ["O", 0.0849, 0.0012, 0.7169], ["O", 0.2113, 0.8948, 0.904], ["Al", 0.6867, 0.4893, 0.6781], ["Al", 0.0954, 0.3314, 0.8315], ["O", 0.4636, 0.0991, 0.9154], ["Al", 0.8912, 0.6189, 0.7884], ["O", 0.6489, 0.6867, 0.9145], ["Al", 0.8357, 0.523, 0.9391], ["O", 0.5446, 0.4332, 0.8516], ["O", 0.6054, 0.2224, 0.7384], ["O", 0.8845, 0.1979, 0.6651], ["Al", 0.5258, 0.5739, 0.8407], ["O", 0.4435, 0.9863, 0.7883], ["O", 0.6587, 0.7092, 0.8169], ["Al", 0.635, 0.0792, 0.7928], ["Al", 0.34, 0.331, 0.8016], ["Al", 0.8093, 0.2831, 0.8666], ["Al", 0.5003, 0.8479, 0.6778], ["Al", 0.3382, 0.0648, 0.7929], ["O", 0.4052, 0.6659, 0.6605], ["O", 0.0699, 0.0442, 0.8734], ["O", 0.2613, 0.6993, 0.7669], ["Al", 0.5607, 0.6359, 0.7829], ["O", 0.6002, 0.5389, 0.7589], ["O", 0.2374, 0.0382, 0.7607], ["O", 0.6387, 0.3183, 0.6639], ["O", 0.3847, 0.7869, 0.7081], ["O", 0.1275, 0.7894, 0.6617], ["O", 0.9921, 0.9934, 0.6666], ["Al", 0.4476, 0.4159, 0.7345], ["Al", 0.0233, 0.7948, 0.8928], ["Al", 0.9998, 0.2709, 0.9343], ["Al", 0.1809, 0.1671, 0.7452], ["Al", 0.5199, 0.3123, 0.8805], ["O", 0.6858, 0.4472, 0.9127], ["O", 0.2035, 0.1145, 0.9262], ["O", 0.1618, 0.3002, 0.9561], ["Hf", 0.1796, 0.1646, 0.6833], ["O", 0.7804, 0.2322, 0.9035], ["O", 0.2021, 0.2495, 0.828], ["Al", 0.2071, 0.1107, 0.8481], ["Al", 0.3513, 0.7255, 0.859], ["O", 0.9971, 0.5552, 0.9623], ["Al", 0.9119, 0.142, 0.745], ["O", 0.9799, 0.6449, 0.9151], ["O", 0.345, 0.702, 0.9584], ["O", 0.4088, 0.5394, 0.717], ["O", 0.5867, 0.4265, 0.7117], ["Al", 0.9339, 0.5883, 0.8417], ["Al", 0.3368, 0.6523, 0.7352], ["Al", 0.3734, 0.9993, 0.8823], ["O", 0.6909, 0.2586, 0.7983], ["O", 0.3292, 0.2399, 0.7156], ["O", 0.9471, 0.9631, 0.9578], ["O", 0.0317, 0.6194, 0.8082], ["Hf", 0.163, 0.6775, 0.9331], ["O", 0.5462, 0.9989, 0.9634], ["O", 0.3306, 0.1581, 0.6615], ["O", 0.0994, 0.4102, 0.7985], ["Al", 0.1653, 0.5884, 0.7968], ["O", 0.9337, 0.7906, 0.7824], ["Al", 0.4214, 0.8092, 0.7906], ["O", 0.3975, 0.898, 0.6564], ["O", 0.9614, 0.1383, 0.9076], ["O", 0.3331, 0.9979, 0.7076], ["Al", 0.1811, 0.9227, 0.7303], ["O", 0.017, 0.5105, 0.6659], ["Al", 0.3906, 0.5177, 0.6783], ["O", 0.0725, 0.443, 0.9202], ["O", 0.772, 0.127, 0.7678], ["Al", 0.9048, 0.902, 0.7043], ["Al", 0.2681, 0.8365, 0.688], ["Al", 0.6258, 0.3462, 0.8224], ["O", 0.8488, 0.1967, 0.9584], ["O", 0.8161, 0.7356, 0.718], ["O", 0.9197, 0.8518, 0.911], ["O", 0.4915, 0.7283, 0.7653], ["O", 0.7477, 0.9158, 0.8665], ["O", 0.8215, 0.4923, 0.7603], ["Al", 0.3195, 0.2873, 0.9413], ["Al", 0.7595, 0.0554, 0.6854], ["O", 0.7966, 0.6462, 0.9592], ["Al", 0.7682, 0.301, 0.7572], ["O", 0.4189, 0.9046, 0.8608], ["O", 0.3152, 0.6974, 0.8206], ["O", 0.7152, 0.351, 0.961], ["O", 0.375, 0.1749, 0.9629], ["Al", 0.5719, 0.5077, 0.9247], ["O", 0.0868, 0.2328, 0.7183], ["O", 0.1929, 0.4548, 0.8582], ["O", 0.5535, 0.8795, 0.9123], ["O", 0.229, 0.6669, 0.8905], ["O", 0.4423, 0.2453, 0.8057], ["O", 0.2102, 0.8618, 0.9589], ["O", 0.8346, 0.5162, 0.7034], ["O", 0.1736, 0.5287, 0.7189], ["O", 0.6591, 0.8146, 0.9625], ["Al", 0.923, 0.0644, 0.8655], ["O", 0.7778, 0.5214, 0.8198], ["O", 0.3639, 0.1436, 0.8663], ["O", 0.6023, 0.0524, 0.6913], ["O", 0.8331, 0.6422, 0.6604], ["O", 0.9222, 0.2177, 0.8507], ["O", 0.0218, 0.0909, 0.7677], ["O", 0.4283, 0.5089, 0.8079], ["Al", 0.52, 0.8367, 0.9486], ["Hf", 0.5169, 0.1808, 0.7005], ["Al", 0.0122, 0.962, 0.7956], ["Al", 0.7485, 0.5607, 0.7326], ["Al", 0.1007, 0.4912, 0.8829], ["Al", 0.293, 0.0244, 0.9368], ["O", 0.3105, 0.3244, 0.7637], ["O", 0.6102, 0.9248, 0.8101], ["Al", 0.0282, 0.0317, 0.9187], ["Al", 0.615, 0.7959, 0.8903], ["O", 0.5295, 0.5026, 0.6619], ["O", 0.2154, 0.3627, 0.6662], ["Hf", 0.035, 0.3791, 0.6978], ["O", 0.9117, 0.9903, 0.8233], ["O", 0.6472, 0.275, 0.8578], ["O", 0.182, 0.0088, 0.8155], ["O", 0.4691, 0.4596, 0.9584], ["Al", 0.7964, 0.7957, 0.9418], ["Al", 0.7302, 0.8856, 0.8266], ["O", 0.4249, 0.3608, 0.9076], ["Al", 0.9809, 0.6469, 0.6837], ["O", 0.6707, 0.8914, 0.6641], ["O", 0.1109, 0.7571, 0.7139], ["Hf", 0.6582, 0.1763, 0.9369]]}, "structure_after_r2scan": {"lattice_angstrom": [[9.567, 5.524, 0.0], [-9.567, 5.524, 0.0], [0.0, 0.0, 45.053]], "sites_fractional": [["Ga", 0.0013, 0.5019, 0.6246], ["Ga", 0.165, 0.8297, 0.6225], ["Ga", 0.993, 0.9926, 0.6241], ["Ga", 0.1712, 0.3383, 0.6224], ["Ga", 0.3393, 0.6686, 0.6218], ["Ga", 0.3336, 0.1667, 0.6212], ["Ga", 0.5057, 0.5011, 0.621], ["Ga", 0.6666, 0.8394, 0.6232], ["Ga", 0.4852, 0.9894, 0.6215], ["Ga", 0.6619, 0.3259, 0.6233], ["Ga", 0.8335, 0.665, 0.6205], ["Ga", 0.839, 0.1714, 0.6242], ["N", 0.1694, 0.6641, 0.6086], ["N", 0.3266, 0.9987, 0.6069], ["N", 0.1611, 0.165, 0.6099], ["N", 0.3365, 0.4991, 0.6078], ["N", 0.5021, 0.8336, 0.6068], ["N", 0.5005, 0.3323, 0.6073], ["N", 0.6687, 0.6732, 0.6084], ["N", 0.8343, 0.0029, 0.6091], ["N", 0.6629, 0.1588, 0.6106], ["N", 0.8315, 0.493, 0.6084], ["N", 0.9993, 0.8333, 0.608], ["N", 0.0036, 0.3369, 0.6094], ["Ga", 0.1669, 0.666, 0.5655], ["Ga", 0.3322, 0.9995, 0.5645], ["Ga", 0.1653, 0.1661, 0.5658], ["Ga", 0.3336, 0.4999, 0.5648], ["Ga", 0.5006, 0.8333, 0.5645], ["Ga", 0.5004, 0.3332, 0.5647], ["Ga", 0.667, 0.6683, 0.5651], ["Ga", 0.8336, 0.0004, 0.5657], ["Ga", 0.6663, 0.1655, 0.5661], ["Ga", 0.8333, 0.4984, 0.5654], ["Ga", 0.0004, 0.8341, 0.5651], ["Ga", 0.0006, 0.3344, 0.5657], ["N", 0.0, 0.5, 0.5509], ["N", 0.1667, 0.8333, 0.5509], ["N", 0.0, 0.0, 0.5509], ["N", 0.1667, 0.3333, 0.5509], ["N", 0.3333, 0.6667, 0.5509], ["N", 0.3333, 0.1667, 0.5509], ["N", 0.5, 0.5, 0.5509], ["N", 0.6667, 0.8333, 0.5509], ["N", 0.5, 0.0, 0.5509], ["N", 0.6667, 0.3333, 0.5509], ["N", 0.8333, 0.6667, 0.5509], ["N", 0.8333, 0.1667, 0.5509], ["Ga", 0.0, 0.5, 0.5075], ["Ga", 0.1667, 0.8333, 0.5075], ["Ga", 0.0, 0.0, 0.5075], ["Ga", 0.1667, 0.3333, 0.5075], ["Ga", 0.3333, 0.6667, 0.5075], ["Ga", 0.3333, 0.1667, 0.5075], ["Ga", 0.5, 0.5, 0.5075], ["Ga", 0.6667, 0.8333, 0.5075], ["Ga", 0.5, 0.0, 0.5075], ["Ga", 0.6667, 0.3333, 0.5075], ["Ga", 0.8333, 0.6667, 0.5075], ["Ga", 0.8333, 0.1667, 0.5075], ["N", 0.1667, 0.6667, 0.4933], ["N", 0.3333, 1.0, 0.4933], ["N", 0.1667, 0.1667, 0.4933], ["N", 0.3333, 0.5, 0.4933], ["N", 0.5, 0.8333, 0.4933], ["N", 0.5, 0.3333, 0.4933], ["N", 0.6667, 0.6667, 0.4933], ["N", 0.8333, 1.0, 0.4933], ["N", 0.6667, 0.1667, 0.4933], ["N", 0.8333, 0.5, 0.4933], ["N", 0.0, 0.8333, 0.4933], ["N", 1.0, 0.3333, 0.4933], ["Ga", 0.1667, 0.6667, 0.4498], ["Ga", 0.3333, 1.0, 0.4498], ["Ga", 0.1667, 0.1667, 0.4498], ["Ga", 0.3333, 0.5, 0.4498], ["Ga", 0.5, 0.8333, 0.4498], ["Ga", 0.5, 0.3333, 0.4498], ["Ga", 0.6667, 0.6667, 0.4498], ["Ga", 0.8333, 1.0, 0.4498], ["Ga", 0.6667, 0.1667, 0.4498], ["Ga", 0.8333, 0.5, 0.4498], ["Ga", 0.0, 0.8333, 0.4498], ["Ga", 1.0, 0.3333, 0.4498], ["N", 0.0, 0.5, 0.4356], ["N", 0.1667, 0.8333, 0.4356], ["N", 0.0, 0.0, 0.4356], ["N", 0.1667, 0.3333, 0.4356], ["N", 0.3333, 0.6667, 0.4356], ["N", 0.3333, 0.1667, 0.4356], ["N", 0.5, 0.5, 0.4356], ["N", 0.6667, 0.8333, 0.4356], ["N", 0.5, 0.0, 0.4356], ["N", 0.6667, 0.3333, 0.4356], ["N", 0.8333, 0.6667, 0.4356], ["N", 0.8333, 0.1667, 0.4356], ["Ga", 0.0, 0.5, 0.3922], ["Ga", 0.1667, 0.8333, 0.3922], ["Ga", 0.0, 0.0, 0.3922], ["Ga", 0.1667, 0.3333, 0.3922], ["Ga", 0.3333, 0.6667, 0.3922], ["Ga", 0.3333, 0.1667, 0.3922], ["Ga", 0.5, 0.5, 0.3922], ["Ga", 0.6667, 0.8333, 0.3922], ["Ga", 0.5, 0.0, 0.3922], ["Ga", 0.6667, 0.3333, 0.3922], ["Ga", 0.8333, 0.6667, 0.3922], ["Ga", 0.8333, 0.1667, 0.3922], ["N", 0.1667, 0.6667, 0.378], ["N", 0.3333, 1.0, 0.378], ["N", 0.1667, 0.1667, 0.378], ["N", 0.3333, 0.5, 0.378], ["N", 0.5, 0.8333, 0.378], ["N", 0.5, 0.3333, 0.378], ["N", 0.6667, 0.6667, 0.378], ["N", 0.8333, 1.0, 0.378], ["N", 0.6667, 0.1667, 0.378], ["N", 0.8333, 0.5, 0.378], ["N", 0.0, 0.8333, 0.378], ["N", 1.0, 0.3333, 0.378], ["H", 0.3333, 1.0, 0.3553], ["H", 0.1667, 0.1667, 0.3553], ["H", 0.3333, 0.5, 0.3553], ["H", 0.5, 0.8333, 0.3553], ["H", 0.6667, 0.6667, 0.3553], ["H", 0.6667, 0.1667, 0.3553], ["H", 0.8333, 0.5, 0.3553], ["H", 0.0, 0.8333, 0.3553], ["H", 1.0, 0.3333, 0.3553], ["Ga", 0.9988, 0.5052, 0.0011], ["Ga", 0.1708, 0.8371, 0.9996], ["Ga", 0.9947, 0.9981, 0.9971], ["Ga", 0.1658, 0.3307, 0.9978], ["Ga", 0.3317, 0.6672, 0.0001], ["Ga", 0.3388, 0.1676, 0.0024], ["Ga", 0.4986, 0.4981, 0.9985], ["Ga", 0.6689, 0.8344, 0.0029], ["Ga", 0.5038, 0.0014, 0.0032], ["Ga", 0.6705, 0.3377, 0.0018], ["Ga", 0.8314, 0.6658, 0.0008], ["Ga", 0.8346, 0.1706, 0.999], ["N", 0.1686, 0.6702, 0.0145], ["N", 0.3361, 0.9999, 0.0155], ["N", 0.1649, 0.1636, 0.0129], ["N", 0.3313, 0.4988, 0.0127], ["N", 0.4992, 0.831, 0.0153], ["N", 0.5036, 0.3372, 0.0151], ["N", 0.6638, 0.6637, 0.0147], ["N", 0.8347, 0.0048, 0.0144], ["N", 0.6702, 0.1704, 0.0151], ["N", 0.8337, 0.5035, 0.0159], ["N", 0.0009, 0.8345, 0.0129], ["N", 0.0033, 0.3376, 0.013], ["Ga", 0.1672, 0.6676, 0.0576], ["Ga", 0.3333, 0.9996, 0.0583], ["Ga", 0.1653, 0.1659, 0.0568], ["Ga", 0.3329, 0.4995, 0.0568], ["Ga", 0.4995, 0.8324, 0.0583], ["Ga", 0.501, 0.3346, 0.0579], ["Ga", 0.6658, 0.6652, 0.0578], ["Ga", 0.8344, 0.0015, 0.0575], ["Ga", 0.668, 0.1676, 0.058], ["Ga", 0.8334, 0.5007, 0.0584], ["Ga", 0.0003, 0.834, 0.0568], ["Ga", 0.0009, 0.3339, 0.0569], ["N", 0.0, 0.5, 0.0719], ["N", 0.1667, 0.8333, 0.0719], ["N", 0.0, 0.0, 0.0719], ["N", 0.1667, 0.3333, 0.0719], ["N", 0.3333, 0.6667, 0.0719], ["N", 0.3333, 0.1667, 0.0719], ["N", 0.5, 0.5, 0.0719], ["N", 0.6667, 0.8333, 0.0719], ["N", 0.5, 0.0, 0.0719], ["N", 0.6667, 0.3333, 0.0719], ["N", 0.8333, 0.6667, 0.0719], ["N", 0.8333, 0.1667, 0.0719], ["Ga", 0.0, 0.5, 0.1153], ["Ga", 0.1667, 0.8333, 0.1153], ["Ga", 0.0, 0.0, 0.1153], ["Ga", 0.1667, 0.3333, 0.1153], ["Ga", 0.3333, 0.6667, 0.1153], ["Ga", 0.3333, 0.1667, 0.1153], ["Ga", 0.5, 0.5, 0.1153], ["Ga", 0.6667, 0.8333, 0.1153], ["Ga", 0.5, 0.0, 0.1153], ["Ga", 0.6667, 0.3333, 0.1153], ["Ga", 0.8333, 0.6667, 0.1153], ["Ga", 0.8333, 0.1667, 0.1153], ["N", 0.1667, 0.6667, 0.1295], ["N", 0.3333, 1.0, 0.1295], ["N", 0.1667, 0.1667, 0.1295], ["N", 0.3333, 0.5, 0.1295], ["N", 0.5, 0.8333, 0.1295], ["N", 0.5, 0.3333, 0.1295], ["N", 0.6667, 0.6667, 0.1295], ["N", 0.8333, 1.0, 0.1295], ["N", 0.6667, 0.1667, 0.1295], ["N", 0.8333, 0.5, 0.1295], ["N", 0.0, 0.8333, 0.1295], ["N", 1.0, 0.3333, 0.1295], ["Ga", 0.1667, 0.6667, 0.1729], ["Ga", 0.3333, 1.0, 0.1729], ["Ga", 0.1667, 0.1667, 0.1729], ["Ga", 0.3333, 0.5, 0.1729], ["Ga", 0.5, 0.8333, 0.1729], ["Ga", 0.5, 0.3333, 0.1729], ["Ga", 0.6667, 0.6667, 0.1729], ["Ga", 0.8333, 1.0, 0.1729], ["Ga", 0.6667, 0.1667, 0.1729], ["Ga", 0.8333, 0.5, 0.1729], ["Ga", 0.0, 0.8333, 0.1729], ["Ga", 1.0, 0.3333, 0.1729], ["N", 0.0, 0.5, 0.1871], ["N", 0.1667, 0.8333, 0.1871], ["N", 0.0, 0.0, 0.1871], ["N", 0.1667, 0.3333, 0.1871], ["N", 0.3333, 0.6667, 0.1871], ["N", 0.3333, 0.1667, 0.1871], ["N", 0.5, 0.5, 0.1871], ["N", 0.6667, 0.8333, 0.1871], ["N", 0.5, 0.0, 0.1871], ["N", 0.6667, 0.3333, 0.1871], ["N", 0.8333, 0.6667, 0.1871], ["N", 0.8333, 0.1667, 0.1871], ["Ga", 0.0, 0.5, 0.2306], ["Ga", 0.1667, 0.8333, 0.2306], ["Ga", 0.0, 0.0, 0.2306], ["Ga", 0.1667, 0.3333, 0.2306], ["Ga", 0.3333, 0.6667, 0.2306], ["Ga", 0.3333, 0.1667, 0.2306], ["Ga", 0.5, 0.5, 0.2306], ["Ga", 0.6667, 0.8333, 0.2306], ["Ga", 0.5, 0.0, 0.2306], ["Ga", 0.6667, 0.3333, 0.2306], ["Ga", 0.8333, 0.6667, 0.2306], ["Ga", 0.8333, 0.1667, 0.2306], ["N", 0.1667, 0.6667, 0.2448], ["N", 0.3333, 1.0, 0.2448], ["N", 0.1667, 0.1667, 0.2448], ["N", 0.3333, 0.5, 0.2448], ["N", 0.5, 0.8333, 0.2448], ["N", 0.5, 0.3333, 0.2448], ["N", 0.6667, 0.6667, 0.2448], ["N", 0.8333, 1.0, 0.2448], ["N", 0.6667, 0.1667, 0.2448], ["N", 0.8333, 0.5, 0.2448], ["N", 0.0, 0.8333, 0.2448], ["N", 1.0, 0.3333, 0.2448], ["H", 0.3333, 1.0, 0.2674], ["H", 0.1667, 0.1667, 0.2674], ["H", 0.3333, 0.5, 0.2674], ["H", 0.5, 0.8333, 0.2674], ["H", 0.6667, 0.6667, 0.2674], ["H", 0.6667, 0.1667, 0.2674], ["H", 0.8333, 0.5, 0.2674], ["H", 0.0, 0.8333, 0.2674], ["H", 1.0, 0.3333, 0.2674], ["O", 0.9299, 0.4572, 0.8645], ["O", 0.4734, 0.6749, 0.8647], ["O", 0.8836, 0.2932, 0.7309], ["O", 0.9765, 0.7417, 0.8573], ["O", 0.82, 0.007, 0.7153], ["O", 0.0726, 0.9979, 0.7168], ["O", 0.2003, 0.8925, 0.9036], ["Al", 0.6777, 0.487, 0.6783], ["Al", 0.0766, 0.3224, 0.8306], ["O", 0.4521, 0.0951, 0.9151], ["Al", 0.8777, 0.6156, 0.7886], ["O", 0.6413, 0.6849, 0.9144], ["Al", 0.832, 0.525, 0.9397], ["O", 0.5267, 0.4297, 0.8501], ["O", 0.5936, 0.218, 0.7385], ["O", 0.8759, 0.1963, 0.6652], ["Al", 0.5091, 0.5716, 0.8399], ["O", 0.4286, 0.9821, 0.7879], ["O", 0.6437, 0.7061, 0.8165], ["Al", 0.6202, 0.075, 0.7924], ["Al", 0.326, 0.3285, 0.8011], ["Al", 0.7925, 0.2787, 0.866], ["Al", 0.4913, 0.8456, 0.678], ["Al", 0.3235, 0.0603, 0.7928], ["O", 0.3982, 0.6638, 0.6605], ["O", 0.0557, 0.0445, 0.873], ["O", 0.2474, 0.6948, 0.767], ["Al", 0.5469, 0.6333, 0.7824], ["O", 0.5869, 0.5353, 0.7588], ["O", 0.2251, 0.0369, 0.7604], ["O", 0.6304, 0.316, 0.6639], ["O", 0.3744, 0.7842, 0.708], ["O", 0.1188, 0.786, 0.6616], ["O", 0.9824, 0.9915, 0.6663], ["Al", 0.4354, 0.4123, 0.7346], ["Al", 0.0128, 0.7903, 0.8928], ["Al", 0.9951, 0.27, 0.9346], ["Al", 0.1674, 0.1639, 0.7451], ["Al", 0.4982, 0.3053, 0.878], ["O", 0.6884, 0.4541, 0.9135], ["O", 0.1966, 0.1144, 0.9254], ["O", 0.1578, 0.3007, 0.956], ["Hf", 0.1694, 0.1618, 0.6834], ["O", 0.7614, 0.2226, 0.9024], ["O", 0.1852, 0.2423, 0.8264], ["Al", 0.1894, 0.1053, 0.8471], ["Al", 0.343, 0.7306, 0.8589], ["O", 0.9931, 0.5547, 0.9625], ["Al", 0.8986, 0.1385, 0.7453], ["O", 0.9747, 0.6445, 0.9154], ["O", 0.3391, 0.7, 0.9585], ["O", 0.3974, 0.5364, 0.717], ["O", 0.5751, 0.4224, 0.7117], ["Al", 0.9201, 0.5836, 0.8419], ["Al", 0.3249, 0.6496, 0.7353], ["Al", 0.3606, 0.9986, 0.882], ["O", 0.6766, 0.2545, 0.7981], ["O", 0.3179, 0.2369, 0.7156], ["O", 0.9431, 0.9631, 0.9576], ["O", 0.018, 0.6161, 0.8083], ["Hf", 0.1566, 0.6742, 0.9326], ["O", 0.5406, 0.9987, 0.963], ["O", 0.3203, 0.1551, 0.6614], ["O", 0.0836, 0.4064, 0.7983], ["Al", 0.1515, 0.5848, 0.797], ["O", 0.9202, 0.7864, 0.7817], ["Al", 0.4073, 0.8053, 0.7905], ["O", 0.3881, 0.8941, 0.6561], ["O", 0.9509, 0.1376, 0.9077], ["O", 0.3217, 0.9956, 0.7076], ["Al", 0.1696, 0.9204, 0.7303], ["O", 0.0073, 0.5072, 0.6659], ["Al", 0.3823, 0.5153, 0.6784], ["O", 0.0632, 0.4407, 0.9201], ["O", 0.7585, 0.1229, 0.7679], ["Al", 0.8926, 0.8996, 0.7042], ["Al", 0.2582, 0.834, 0.6881], ["Al", 0.6118, 0.3433, 0.8216], ["O", 0.8429, 0.1984, 0.9582], ["O", 0.8001, 0.732, 0.7173], ["O", 0.9115, 0.8509, 0.9105], ["O", 0.4787, 0.7264, 0.7649], ["O", 0.7337, 0.9116, 0.8664], ["O", 0.8079, 0.4889, 0.7605], ["Al", 0.3141, 0.2859, 0.941], ["Al", 0.7492, 0.0544, 0.6854], ["O", 0.7953, 0.65, 0.9596], ["Al", 0.7557, 0.298, 0.7576], ["O", 0.4079, 0.9077, 0.8599], ["O", 0.3014, 0.6936, 0.8208], ["O", 0.709, 0.3518, 0.9612], ["O", 0.3674, 0.1725, 0.9625], ["Al", 0.5688, 0.5058, 0.9244], ["O", 0.075, 0.2299, 0.718], ["O", 0.1732, 0.4357, 0.8587], ["O", 0.5359, 0.8698, 0.9117], ["O", 0.2175, 0.6621, 0.8893], ["O", 0.4278, 0.2418, 0.8051], ["O", 0.2058, 0.8606, 0.9586], ["O", 0.8245, 0.5149, 0.7037], ["O", 0.1626, 0.5269, 0.7187], ["O", 0.6551, 0.8168, 0.9621], ["Al", 0.907, 0.0614, 0.8653], ["O", 0.7643, 0.5176, 0.8199], ["O", 0.346, 0.1393, 0.8656], ["O", 0.5915, 0.0503, 0.6907], ["O", 0.8249, 0.6377, 0.6601], ["O", 0.9013, 0.2099, 0.8497], ["O", 0.0079, 0.0869, 0.7675], ["O", 0.4123, 0.5068, 0.807], ["Al", 0.5133, 0.8355, 0.9484], ["Hf", 0.5058, 0.1796, 0.7008], ["Al", 0.997, 0.9569, 0.7952], ["Al", 0.7366, 0.5586, 0.7327], ["Al", 0.0889, 0.4848, 0.8825], ["Al", 0.2832, 0.0217, 0.9365], ["O", 0.2968, 0.3222, 0.7633], ["O", 0.5952, 0.9208, 0.8099], ["Al", 0.0216, 0.0321, 0.917], ["Al", 0.6028, 0.7899, 0.8903], ["O", 0.5219, 0.5008, 0.662], ["O", 0.2087, 0.3605, 0.6658], ["Hf", 0.0226, 0.3761, 0.6984], ["O", 0.8971, 0.9854, 0.8229], ["O", 0.6305, 0.2731, 0.8574], ["O", 0.1664, 0.0019, 0.8151], ["O", 0.4645, 0.4571, 0.9581], ["Al", 0.7917, 0.7963, 0.9417], ["Al", 0.7159, 0.8823, 0.8264], ["O", 0.4213, 0.359, 0.9074], ["Al", 0.9715, 0.6436, 0.6838], ["O", 0.6625, 0.8909, 0.6638], ["O", 0.1, 0.7553, 0.7138], ["Hf", 0.6486, 0.1776, 0.9366]]}, "definitions": "The barrier for holes is the channel's valence edge less the insulator's, and that for electrons is the insulator's conduction edge less the channel's. By our own rule, the glass's valence edge passes over one filled level for every 20 anions, which in oxides usually puts it 0.2 to 0.7 eV under the highest, and with nitrogen can put it further. Its conduction edge passes over up to as many empty levels that are spread over fewer than ten atoms.", "run_times": ["r²SCAN and HSE06 on the channel's crystal (4 atoms): 11 s on 16 vCPUs (Intel Xeon).", "melt, quench and vibrations of the glass with PET-MAD, 6 runs (120 atoms): 1,011 to 3,952 s each on 4 vCPUs (AMD EPYC, Intel Xeon).", "r²SCAN relaxation of the glass in the DFT code, 6 runs (120 atoms): 106 to 282 s each on 16 vCPUs (AMD EPYC, Intel Xeon).", "levels of the glass in the DFT code, once with HSE06 and twice with dielectric-dependent PBE0, 6 runs (120 atoms): 231 to 403 s each on 16 vCPUs (AMD EPYC, Intel Xeon).", "melt and quench of the insulator on the channel with PET-MAD, 10 runs (302 atoms): 782 to 4,257 s each on 16 vCPUs (AMD EPYC, Intel Xeon).", "r²SCAN relaxation of the stack in the DFT code, 10 runs (392 atoms): 305 to 552 s each on 16 vCPUs (AMD EPYC, Intel Xeon)."]}